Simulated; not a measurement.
{"formula": "Ra2PoO4", "space_group": "I4/mmm", "property": "relaxed structure and formation energy", "method": {"name": "r²SCAN", "program": "our DFT code", "known_error": "On oxides and halides in our tests, it missed measured formation enthalpies by 0.07 eV per atom and volumes by 1% on average."}, "notes": ["A learned potential took the relaxation's first steps, and DFT finished it. No distortion of lower symmetry was looked for, except any that an order of spins or orbitals brings, so the crystal may be unstable against one.", "The values with spin–orbit coupling rest on a further run, with no atom moved. All the others leave it out. In our tests on six compounds, our DFT code and VASP differed by 0.01 eV per atom on average in the coupling's effect on the formation energy.", "The hull is built from a list of measured and predicted phases of these elements, in the same method. Most of those were relaxed by a learned potential and then loosely by DFT, which in a few left the potential's cell as it was.", "Without spin–orbit coupling, which lowers free atoms of Tl, Pb, Bi and Po, the cohesive energy is too high.", "The density takes Po's mass number as 209.", "A label such as O1 counts that element's sites, in the structure's order.", "The formation energy is relative to bcc Ra, simple cubic Po and O₂ molecules.", "Rough estimates, from structures that learned potentials relaxed, put some other structures of this formula higher, and DFT didn't calculate them.", "Nearly all the compounds of Po and Ra from which the hull is built are copies of like elements' compounds, so a missing competing phase is likelier than usual.", "Polonium and radium have no stable isotopes, so this crystal is radioactive.", "Its two gaps alone don't show whether spin–orbit coupling has inverted the bands.", "Without spin–orbit coupling, the gap in r²SCAN of a compound of Pb, Bi or Po can be far wider than the real one, as it is in PbTe and Bi₂Te₃.", "With spin–orbit coupling a gap in r²SCAN is usually too narrow, unless the bands are inverted, so it needn't be nearer the real one than the gap without."], "caution": "Some of these results are doubtful; see the notes after them.", "values": {"formation_energy_eV_per_atom": -2.108, "energy_above_hull_meV_per_atom": 0, "cohesive_energy_eV_per_atom": 4.46, "band_gap_eV": 0.6, "gap_is_direct": true, "least_direct_gap_eV": 0.6, "density_g_per_cm3": 8.75, "volume_Å3_per_atom": 19.66, "magnetic_order": "none", "formation_energy_with_spin_orbit_eV_per_atom": -2.017, "band_gap_with_spin_orbit_eV": 0.33, "least_direct_gap_with_spin_orbit_eV": 0.33, "dimensions_of_bonding": 3, "is_polar": false, "nearest_neighbours_Å": {"Po–O": 2.22, "Ra–O": 2.65}, "neighbours": {"Ra": "9 O (1 at 2.65, 4 at 3.02 and 4 at 3.15 Å)", "Po": "6 O (4 at 2.22 and 2 at 2.27 Å) [PoO₆ octahedron]", "O1": "2 Po at 2.22 Å (180° apart) and 4 Ra at 3.02 Å", "O2": "1 Po at 2.27 Å and 5 Ra (1 at 2.65 and 4 at 3.15 Å)"}, "shortest_distances_of_other_pairs_Å": {"Ra–Po": 3.75}, "lowest_mixture_of_other_formulas": [{"formula": "Ra3Po2O7", "space_group": "Cmcm", "share_of_atoms": 0.857, "formation_energy_eV_per_atom": -2.03, "structure_is_by_analogy": true}, {"formula": "RaO", "space_group": "Fm-3m", "share_of_atoms": 0.143, "formation_energy_eV_per_atom": -2.527, "structure_is_by_analogy": true}], "energy_above_that_mixture_meV_per_atom": -7}, "structure": {"cell": {"a": 4.442, "c": 13.953}, "sites": [["Ra", "4e", 0, 0, 0.3528], ["Po", "2a", 0, 0, 0], ["O", "4c", 0, 0.5, 0], ["O", "4e", 0, 0, 0.1626]], "relaxed_in": "r²SCAN", "before_relaxation": {"source": "a guess, made by putting other elements into another crystal's structure, with its cell estimated from like compounds, by learned potentials and a fit to DFT's volumes", "space_group": "I4/mmm", "cell": {"a": 4.512, "c": 13.91}, "sites": [["Ra", "4e", 0, 0, 0.3526], ["Po", "2a", 0, 0, 0], ["O", "4c", 0, 0.5, 0], ["O", "4e", 0, 0, 0.1655]]}}, "notes_on_the_results": {"notes": ["With a gap as narrow as this crystal's, r²SCAN can put the wrong valley lowest, as it does in Ge.", "Through its 9 O, Ra shares faces with 5 Ra and 4 Po, edges with 4 Ra, and corners with 8 Ra and 1 Po. Through its 6 O, Po shares faces with 8 Ra, and corners with 2 Ra and 4 Po (Po–O–Po 180°).", "The relaxed crystal is itself among the listed phases, one built by analogy with a form of Ba₂PbO₄.", "No moments survive from a start with parallel spins.", "The band gap is direct, at the zone-boundary point k = (0.5, 0.5, 0). Here k is in the reciprocal axes of the conventional cell."]}, "run_times": {"relaxation_and_ground_state": ["The learned potential PET-MAD, first guess at the structure, which DFT may not use (7 atoms): 11 s on 4 vCPUs (AMD EPYC).", "Our DFT code, r²SCAN single point, 3 runs (7 atoms): from 11 s (100 k-points) to 21 s (75 k-points, spin-polarised) on 4 vCPUs (Intel Xeon), summing to 47 s.", "Our DFT code, r²SCAN relaxation (7 atoms, 75 k-points, 9 steps): 51 s on 4 vCPUs (Intel Xeon).", "Our DFT code, r²SCAN single point with band energies, 2 runs (7 atoms, 147 k-points): 9 s (bands at 10 k-points) and 17 s (bands at 87 k-points) on 4 vCPUs (Intel Xeon).", "Our DFT code, r²SCAN+SOC single point with band energies (7 atoms, 100 k-points, bands at 8 k-points): 65 s on 4 vCPUs (Intel Xeon).", "Our DFT code, r²SCAN+SOC single point with band energies (7 atoms, 100 k-points, with a search for the band edges over many further k-points): 43 s on 16 vCPUs (AMD EPYC).", "Together these used 25 vCPU-minutes."]}}